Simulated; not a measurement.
{"formula": "Ge3Ir2S3", "space_group": "R-3", "property": "point defect", "of": {"defect": "Ge vacancy", "site": ["Ge", "18f", 0.0168, 0.1781, 0.3399]}, "method": {"name": "DD-RSH-CAM supercell at one k-point, with the atoms held where r²SCAN left them after a search in PBEsol, and corrected for its size", "program": "VASP 6.6.1, with our DFT code for the band gap and the permittivities, our DFT code for the step to the valence-band top, and pydefect 0.10.1 for the correction", "known_error": "This sort of defect wasn't checked systematically, but donors' levels deeper than 0.1 eV were 0.4 eV from measured ones on average, and anion vacancies' 0.2 eV. Any check of this hybrid's levels against measurement, here or in the notes, used r²SCAN's step from the supercell's highest filled level to the valence-band top. None was repeated with the hybrid's own step, which is used here. That step is calculated in our DFT code, and is taken to be the same in VASP."}, "notes": ["Each charge's spin was chosen at a k-point that splits degenerate levels, and in PBEsol unless another came close there, so a higher one may be the true one.", "The remaining notes are on the crystal's structure and ground state.", "The gap in r²SCAN is typically 20 to 30% too narrow, by our tests."], "caution": "Some of these results are doubtful; see the notes after them.", "values": {"host_band_gap_eV": 1.43, "stable_charges": [0, -1, -2, -3], "transition_levels": [{"charges": "0/-1", "above_valence_band_eV": 0.17, "below_conduction_band_eV": 1.26}, {"charges": "-1/-2", "above_valence_band_eV": 0.5, "below_conduction_band_eV": 0.93}, {"charges": "-2/-3", "above_valence_band_eV": 1.29, "below_conduction_band_eV": 0.14}]}, "structure": {"cell": {"a": 11.768, "c": 14.482}, "sites": [["Ge", "18f", 0.0168, 0.1781, 0.3399], ["Ge", "18f", 0.0588, 0.6, 0.6027], ["Ir", "6c", 0, 0, 0.2482], ["Ir", "18f", 0.0004, 0.4987, 0.7528], ["S", "18f", 0.0251, 0.1881, 0.8348], ["S", "18f", 0.0508, 0.596, 0.0958]], "relaxed_in": "r²SCAN", "starting_structure": "a calculated one from the Open Quantum Materials Database"}, "ground_state": {"method": "r²SCAN", "program": "our DFT code", "energy_above_hull_meV_per_atom": 0, "magnetic_order": "none"}, "notes_on_the_results": {"notes": ["Charges from +2 to −4 were calculated, in a supercell of 64 atoms whose images lie 11.8 Å apart. There, at one mean-value k-point, away from Γ, VASP relaxed 21 defect structures with PBEsol, and then, with r²SCAN, the best at each charge that the defect held. A relaxation stops, often at its first step in the second functional, once it is predicted to gain under 4 meV more in the first or 8 meV in the second, and that gain is counted. One that runs out of steps may have up to 50 meV left. The size correction (after Kumagai and Oba) uses a static permittivity of 16.6 to 17.0 by axis. Of two sites it is on the one that is lowest at a charge of 0, by 0.31 eV in PBEsol. Its other charges were started only there, and on another site its levels may differ.", "VASP then ran DD-RSH-CAM on six of the defect's structures and on the perfect cell, with the atoms held. Those are the states that were stable in r²SCAN or might become so, and the hybrid hasn't tested any other charge. The valence-band top is the perfect cell's highest level, moved by DD-RSH-CAM's own step from its k-point to the true top, and the gap of 1.4 eV is DD-RSH-CAM's by our DFT code. These values leave out spin–orbit coupling, which hardly changes the ground state's gap. The step from the perfect cell's highest filled level to the valence-band top is 0.74 eV, by two DD-RSH-CAM runs in our DFT code on r²SCAN's structures: the perfect supercell at its one k-point, and the crystal's own cell on a k-mesh. Having only one k-point shifts that level, usually downwards through the exact exchange, and counting the step from it cancels that error. DD-RSH-CAM's share of exact exchange falls from 100% at short range to 8% at long range, which is the inverse of the crystal's electronic permittivity, and is half way between at 0.4 Å. Where a band edge is made of d levels whose shell isn't full, DD-RSH-CAM's gap can be far too wide: by 1 to 3 eV in the monoxides from MnO to NiO (Liu et al., 2020, J. Phys.: Condens. Matter 32, 015502). In our tests it is 0.7 eV too wide in TiO₂, whose shell is empty, and in LiCoO₂, whose cobalt has no moment, it is 6.5 eV where HSE06 gives 4.2.", "As the Fermi level rises through the gap, the defect's charge goes from 0 to −1, then −2, then −3. (0/−1) lies 0.17 eV above the valence-band top and 1.26 eV below the conduction-band bottom. (−1/−2) lies 0.50 eV above the valence-band top and 0.93 eV below the conduction-band bottom. (−2/−3) lies 1.29 eV above the valence-band top and 0.14 eV below the conduction-band bottom. No positive state was found to be stable in the gap.", "Counting from the valence-band top, the study from r²SCAN's energies, in HSE06's gap of 1.6 eV, has (0/−1) at 0.24 eV; (−1/−2) at 0.66 eV; (−2/−3) at 1.26 eV. That puts (0/−1) 1.35 eV, (−1/−2) 0.93 eV and (−2/−3) 0.33 eV below HSE06's conduction-band bottom.", "At a charge of 0, its 2 nearest S (at first 2.37 to 2.57 Å away) move by up to 0.1 Å outwards and 0.2 Å inwards, and its 2 nearest Ir (at first 2.39 Å away) move about 0.1 Å outwards. At a charge of −1, with one unpaired electron and 58% of the atoms' spin on one Ir, its 2 nearest S (at first 2.37 to 2.57 Å away) move about 0.05 Å inwards, and its 2 nearest Ir (at first 2.39 Å away) move about 0.05 Å outwards. At a charge of −2, with two unpaired electrons and 74% of the atoms' spin on two Ir, its 2 nearest S (at first 2.37 to 2.57 Å away) move by under 0.05 Å on average, and its 2 nearest Ir (at first 2.39 Å away) move about 0.1 Å outwards. At a charge of −3, with one unpaired electron and 62% of the atoms' spin on one Ir, its 2 nearest S (at first 2.37 to 2.57 Å away) move by up to 0.1 Å outwards and 0.1 Å inwards, and its 2 nearest Ir (at first 2.39 Å away) move about 0.05 Å outwards.", "That near the conduction-band bottom, and at so high a charge, (−2/−3) may not lie in the gap at all, given the error of the correction for the cell's size.", "In r²SCAN another spin lay about as low at a charge of −2. The hybrid wasn't run with that spin, so such a charge may be more stable than it seems here."]}, "run_times": {"this_property": ["Our DFT code, r²SCAN DFPT permittivity and Born charges with their ground state (32 atoms, 54 k-points, further k-points of its own for the field's response): 8 s on one H100 GPU.", "Our DFT code, RPA@r²SCAN dielectric matrix at one q-point with its ground state (32 atoms, 1 k-point, 2,415 empty bands, 100 eV screening cutoff): 81 s on 16 vCPUs (Intel Xeon).", "Our DFT code, DD-RSH-CAM single point (32 atoms, 32 k-points): 4.4 min on 32 vCPUs (Intel Xeon).", "Our DFT code, DD-RSH-CAM's screened stand-in single point with band energies (32 atoms, 32 k-points, bands at 1 k-point): 4.8 min on 32 vCPUs (Intel Xeon).", "Our DFT code, HSE06 single point with band energies (32 atoms, 32 k-points, bands at 1 k-point): 3.4 min on 32 vCPUs (AMD EPYC).", "Our DFT code, r²SCAN single point with band energies (32 atoms, 32 k-points, bands at 4 k-points): 11 s on 16 vCPUs (AMD EPYC).", "Our DFT code, r²SCAN DFPT Γ-point phonons, permittivity and Born charges with their ground state (32 atoms, 54 k-points, further k-points of its own for the field's response): 12 s on one H100 GPU.", "pydefect, finite-size charge corrections, 28 runs: 1 to 3 s each on 4 vCPUs, summing to 55 s.", "Our DFT code, DD-RSH-CAM single point of the perfect supercell for the step to the valence-band top (64 atoms, 1 k-point): 50 s on 16 vCPUs (Intel Xeon).", "Our DFT code, DD-RSH-CAM single point with band edges for the step to the valence-band top (32 atoms, 27 k-points): 75 s on 16 vCPUs (Intel Xeon).", "Its runs, timed or not, include those on the perfect crystal, and the semilocal search for the defect's structures."]}}